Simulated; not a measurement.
{"formula": "K2CrVN4", "space_group": "I-4", "property": "band gap", "method": {"name": "HSE06, without phonons or spin–orbit coupling", "program": "dft", "known_error": "In our tests HSE06 and r²SCAN disagreed on which magnets are half-metals, as on Co₂MnSi and Co₂FeSi, and we have no test of one spin's gap against measurement."}, "notes": ["HSE06 exaggerates a metal's splitting of the spins, and can make a half-metal of one that really has no such gap, or no moments.", "The calculation keeps the crystal's symmetry, so it could miss a gap that needs orbitals or charges to order, or atoms to pair.", "The remaining notes are on the crystal's structure and ground state.", "r²SCAN can give a metal moments that are too large, or that the real one lacks, and can choose the wrong order."], "caution": "The crystal's structure or ground state is in some doubt; see the notes after the results.", "structure": {"cell": {"a": 5.601, "c": 8.053}, "sites": [["K", "2a", 0, 0, 0], ["K", "2c", 0, 0.5, 0.25], ["Cr", "2b", 0, 0, 0.5], ["V", "2d", 0, 0.5, 0.75], ["N", "8g", 0.074, 0.246, 0.6238]], "relaxed_in": "r²SCAN", "starting_structure": "a calculated one from the Open Quantum Materials Database"}, "values": {"band_gap_eV": 0.0, "gap_of_one_spin_eV": 2.61, "sizes_of_the_largest_moments_within_atomic_spheres_μB": {"Cr": 0.97, "V": 0.38, "N": 0.17}}, "ground_state": {"method": "r²SCAN", "program": "dft", "energy_above_hull_meV_per_atom": 21, "band_gap_eV": 0.0, "magnetic_order": "ferromagnetic"}, "notes_on_the_results": {"notes": ["The valence and conduction bands overlap, by at least 0.45 eV.", "It is a half-metal in HSE06: the minority spin has a gap of 2.61 eV, with the Fermi level about 1.2 eV above the gap's lower edge.", "In r²SCAN it is a half-metal too.", "The remaining notes are on the crystal's structure and ground state.", "The Cr and V ions lie on a symmetry axis and, by a rough count from the net moment, may have their d level partly filled, and no run started from a Jahn–Teller distortion that alternates from ion to ion. So r²SCAN could have missed a gap that needs such a distortion, or an order of the orbitals or charges.", "Without a U, r²SCAN may turn an insulating nitride with moments into a metal: in our tests HSE06 opened a gap of over 0.3 eV in 12 of 40 such metals."]}, "run_times": {"this_property": ["HSE06 single point with band energies, 2 runs (8 atoms, 5×5×5 k-mesh, bands at 7 k-points, spin-polarised): 54 s each on 16 vCPUs (Intel Xeon).", "PBEsol+U single point, 4 runs (8 atoms, 3×3×3 k-mesh, spin-polarised): 6 to 12 s each on 4 vCPUs (Intel Xeon), summing to 35 s.", "PBEsol+U search for the lowest filling of the orbitals (8 atoms, 3×3×3 k-mesh, spin-polarised, light settings): 8 s on 4 vCPUs (Intel Xeon).", "Together these used 32 vCPU-minutes."]}}